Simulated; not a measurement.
{"defect": "Mo in place of Si", "place": "4.2 Å into the amorphous SiO₂ from interface 2, monolayer MoS₂ over amorphous SiO₂", "stack": "amorphous SiO₂ on monolayer MoS₂", "series": ["Mo on the Si site of amorphous SiO₂ in a stack of amorphous SiO₂ on monolayer MoS₂, by its depth at interface 2, monolayer MoS₂ over amorphous SiO₂"], "model": "The clean cell has 183 atoms and is 12.7 × 11.0 Å in the plane. It repeats 6 Å of monolayer MoS₂ and 16 Å of amorphous SiO₂, with no vacuum. The periodic stack alternates unstrained monolayer MoS₂ with amorphous SiO₂, whose outermost O atoms are 14 Å apart, across van der Waals gaps. The oxide's faces have 2.9 hydroxyl groups per nm². The oxide was melted and quenched alone, between flat walls, on the learned potential NEP89, and then annealed on the learned potential PET-MAD, while a restraint kept the film from polarising along the normal. This one was chosen from 8 that r²SCAN+rVV10 relaxed, by their energies, gaps, built-in fields and odd coordinations. r²SCAN+rVV10 aged it by keeping whichever of 84 local disturbances lowered it, and relaxed its atoms and its period. It is one model of many possible local structures.", "method": "Plane-wave PAW DFT in our DFT code, with waves that fade out about a cutoff of 510 eV and end at 561, the one k-point (¼, ¼, ¼) and 0.01 eV of Gaussian smearing. The meta-GGA r²SCAN and the screened hybrid HSE06 each relaxed all the atoms, at a fixed lattice. In this stack r²SCAN has rVV10 and HSE06 has D3(BJ), and the others have no dispersion. In the model that corrects for periodic images, the sheet has its bulk crystal's permittivities over one layer's spacing, and a further 0.6 Å of vacuum, with smoothed edges, parts it from the insulator on each side. That width was fitted to the far atoms' potentials in 58 charged states of such stacks with glasses, and in five with h-BN. The learned potential PET-MAD, which knows no charge, relaxed 48 starts near this site and proposed 13 forms. Rough neutral single points, and then the relaxed states' orbitals, suggested which charges could be stable with the Fermi level between about -1.6 and 3.7 eV on HSE06's scale below. No charge past ±4 was tried, nor past ±2 in a cell that differs from the clean one only by an O atom or an added H. r²SCAN relaxed the likeliest forms, and some that were built by rule, with the charge +2, +1, 0, −1 or −2. In each charge that it held, it also relaxed any new form among the lowest two that another learned potential found from those forms and 32 or more distortions. That search had two rounds, whose starts and forms are counted together, repeats included. The second had more and other distortions, and handed up to twice as many forms to r²SCAN. HSE06 relaxed the lowest of them and further starts, with the charge +3, +2, +1, 0 or −1. Each charge's lowest state was then solved again, in every functional, with a free spin and a search for lower electronic states. A charge counts only if it stays at the defect. Its periodic images are removed by this study's own solution of Komsa and Pasquarello's model, with a Gaussian charge and a fitted dipole between layers of calculated permittivity, lined up at the far atoms. As a check, HSE06 relaxed each state again in a cell of twice the area, without that search. A layer's band edges are calculated apart, in the same functional on a k-mesh, and lined up by the potential at its inner atoms. They are the bulk material's, and lack a thin layer's confinement, though a monolayer's are those of the lone sheet. A crystal's have r²SCAN's shift from spin–orbit coupling, which nothing else has, and a glass's lie in the tails of its bands. No energy has vibrations or temperature.", "known_errors": "Against 10 measured levels of dangling bonds at Si and SiC under SiO₂, HSE06 was 0.58 eV off on average (28% of the gap). That failed our check, as it did no better between like cases than predicting no change. On Si its +1/0 levels were on average 0.31 eV too low (28%), and its 0/−1 levels 0.13 eV too high (12%). On SiC those of a C adatom over a second-layer C, which may not be the measured centre, were 2.01 eV too high (62%). Against 46 measured levels of main-group defects in bulk crystals, placed in the middle of such stacks' channels, HSE06 gave a value for 43, and was 0.13 eV off on average (7% of the gap). That missed our marks, but beat predicting no change between like cases. Against 24 measured levels of transition metals placed likewise, HSE06 was 0.18 eV off on average (13% of the gap). That passed our check. Against 9 measured levels in insulators, which are less surely assigned, HSE06 gave a value for 7, and was 0.54 eV off on average (8% of the insulator's calculated gap), mostly too low. That missed our marks, but beat predicting no change between like cases. Against 36 measured valence offsets at insulators, HSE06 was 0.73 eV off on average (36% of their size), mostly too low. That missed our marks, but beat predicting no change between like cases. HSE06's isotropic hyperfine couplings were a median of 22% from 9 measured ones. That missed our marks, but beat predicting no change between like cases. This stack's HSE06 barrier for holes from MoS₂ into amorphous SiO₂, as a mean over its interfaces, is 1.17 eV (30%) under one laboratory's measurement. A 4×4 k-mesh moved r²SCAN's formation energies of seven defects by up to 0.03 eV (about 1%) in a stack on Si that is 12 Å wide, and a Si vacancy's by 0.18 eV (about 5%) in one of 11 Å. The search for forms had one round unless the method says two, and it can miss a lower one, above all in a glass. After one round, a harder search put some charge over 0.1 eV lower in r²SCAN in 18 of 70 random defects, by 0.55 eV on average (19% of those formation energies) and up to 1.3. After two, a third round did so in 8 of 50 others, by 0.47 eV on average (23% of those formation energies) and up to 1.0. A state with fewer than two unpaired electrons had our DFT code's light search for lower electronic states, and its standard one lowered none of 180 such states. In 139 defects, VASP's r²SCAN levels on the same structures differed by 0.02 eV on average (0.8% of the first layer's HSE06 gap).", "notes": ["The defect may have further levels in its own layer's wider gap, since a charge whose orbital lies in the bands of monolayer MoS₂ can't be kept on it here."], "conventions": "Edges, levels and orbitals count from each functional's own valence edge of monolayer MoS₂, where that layer comes nearest to the defect. A formation energy has the Fermi level there, and exchanges atoms with bcc Mo and Si. A solid element has its r²SCAN structure, a dense k-mesh, and no spin unless it's Cr, Mn, Fe, Co or Ni. A hybrid's energy for a metal is a doubtful zero, as the program often warned there of an unstable state, and its search lowered Co and Ni by 0.1 to 0.3 eV an atom. Atoms keep their numbers in the clean stack. The near atoms' places count from the defect's centre, with z across the layers. Each is at its periodic image nearest that, so a bond may cross the cell's edge. An IAO charge is an atom's charge in our DFT code's intrinsic atomic orbitals. A distortion leaves out any shift of the whole sheet against the film.", "the_site_in_the_clean_stack_in_HSE06": {"atoms": [{"atom": "Si79", "bonds_angstrom": ["O 1.603", "O 1.605", "O 1.622", "O 1.627"], "bond_angles_degrees": [106.8, 107.5, 108.2, 108.8, 111.8, 113.6], "iao_charge": 1.85}]}, "band_edges_eV": {"HSE06": {"monolayer MoS₂": {"valence": 0.0, "conduction": 2.12}, "amorphous SiO₂": {"valence": -2.75, "conduction": 4.72}}, "HISS": {"monolayer MoS₂": {"valence": 0.0, "conduction": 2.14}, "amorphous SiO₂": {"valence": -3.38, "conduction": 5.16}}, "TASK": {"monolayer MoS₂": {"valence": 0.0, "conduction": 1.76}, "amorphous SiO₂": {"valence": -2.37, "conduction": 6.12}}, "r²SCAN": {"monolayer MoS₂": {"valence": 0.0, "conduction": 1.73}, "amorphous SiO₂": {"valence": -2.12, "conduction": 4.12}}}, "lowest held charges as the Fermi level rises through the gap of monolayer MoS₂": {"HSE06": ["+1", "0"], "HISS": ["+1", "0"], "TASK": ["+1", "0"], "r²SCAN": ["+1", "0"]}, "charge_transition_levels": [{"charges": "+1/0", "eV": {"HSE06": 0.54, "HISS": 0.33, "TASK": 0.44, "r²SCAN": 0.5}, "against monolayer MoS₂": {"in the gap": ["HSE06", "HISS", "TASK", "r²SCAN"]}, "in_HSE06": {"both_charges_can_be_the_lowest": true, "mass_weighted_distortion_angstrom_root_u": 3.8, "from the edges of monolayer MoS₂, eV": {"over_valence": 0.54, "under_conduction": 1.58}, "from the edges of amorphous SiO₂, eV": {"over_valence": 3.29, "under_conduction": 4.18}, "at the fixed atoms of charge +1": {"vertical_level_eV": 1.64, "relaxation_energy_eV": 1.1}, "at the fixed atoms of charge 0": {"vertical_level_eV": -0.03}, "eV in a cell of twice the area": 0.56}}], "charge_states": [{"charge": "+1", "formation_energy_eV": {"HSE06": 4.46, "HISS": 4.17, "r²SCAN": 4.28}, "in_HSE06": {"net_spin_moment_mu_B": 1, "atoms": [{"atom": "Mo184", "bonds_angstrom": {"O174": 1.797, "O157": 1.824, "O139": 1.839, "O150": 1.849, "O131": 2.387}, "iao_charge": 1.85}], "new_bonds_angstrom": {"O131–Mo184": 2.39, "O139–Mo184": 1.84, "O150–Mo184": 1.85, "O157–Mo184": 1.82, "O174–Mo184": 1.8}, "largest_move_of_a_host_atom_angstrom": {"within 5 Å": 0.48, "beyond": 0.29}, "hirshfeld_spins": {"Mo184": 0.76}, "hyperfine_couplings_MHz": [{"atom": "Mo184", "isotope": "Mo-95", "isotropic": 69.9, "principal_values": [16.2, 66.0, 127.6]}, {"atom": "O157", "isotope": "O-17", "isotropic": -6.6, "principal_values": [-31.1, 4.0, 7.2]}, {"atom": "O150", "isotope": "O-17", "isotropic": -0.4, "principal_values": [-24.7, 9.9, 13.5]}, {"atom": "Si58", "isotope": "Si-29", "isotropic": -20.3, "principal_values": [-22.7, -19.4, -18.8]}], "localised_orbitals": [{"eV": -1.84, "spin": "up", "filling": 1.0, "share_on_the_near_atoms": 0.98, "largest_shares": {"Mo184": 0.56, "O150": 0.12, "O157": 0.1}}, {"eV": 0.72, "spin": "up", "filling": 0.0, "share_on_the_near_atoms": 0.98, "largest_shares": {"Mo184": 0.59, "O174": 0.1, "O150": 0.09}}, {"eV": 1.13, "spin": "down", "filling": 0.0, "share_on_the_near_atoms": 0.98, "largest_shares": {"Mo184": 0.61, "O174": 0.1}}, {"eV": 1.41, "spin": "down", "filling": 0.0, "share_on_the_near_atoms": 0.99, "largest_shares": {"Mo184": 0.65}}], "included_correction_for_periodic_images_eV": 0.27, "near_atoms_angstrom": {"Mo184": [0.1, 0.01, -0.1], "O157": [-1.7, 0.19, -0.36], "O139": [0.28, -1.06, 1.38], "O150": [1.03, 1.58, 0.21], "O174": [0.79, -0.26, -1.74], "O131": [-0.46, -2.25, -0.6], "Si58": [0.19, -2.65, 0.86], "Si85": [-2.85, 1.36, -0.2], "O110": [-2.03, 2.67, 0.27], "Si61": [2.1, -0.87, -2.52], "Si81": [2.39, 2.43, -0.13], "Si62": [-1.66, -2.68, -1.65], "O92": [-1.57, -1.64, -2.86], "O162": [1.71, -3.16, 0.69], "O107": [3.31, -0.88, -1.46], "O164": [3.64, 1.41, -0.27], "O105": [-0.87, -3.55, 1.64]}}, "change of HSE06's formation energy in a cell of twice the area, eV": 0.01, "higher_forms_without_the_electronic_search": {"r²SCAN": [{"eV_higher": 0.97, "net_spin_moment_mu_B": 1, "new_bonds_angstrom": {"Si85–O140": 1.81, "O110–Mo184": 1.93, "O139–Mo184": 1.9, "O150–Mo184": 1.9, "O157–Mo184": 1.95, "O174–Mo184": 1.84}, "broken_bonds_angstrom": {"Si85–O110": 3.69}}]}}, {"charge": "0", "formation_energy_eV": {"HSE06": 5.0, "HISS": 4.5, "r²SCAN": 4.78}, "in_HSE06": {"net_spin_moment_mu_B": 2, "atoms": [{"atom": "Mo184", "bonds_angstrom": {"O174": 1.867, "O157": 1.888, "O139": 1.912, "O150": 1.946, "O131": 2.372}, "iao_charge": 1.68}], "new_bonds_angstrom": {"O131–Mo184": 2.37, "O139–Mo184": 1.91, "O150–Mo184": 1.95, "O157–Mo184": 1.89, "O174–Mo184": 1.87}, "largest_move_of_a_host_atom_angstrom": {"within 5 Å": 0.58, "beyond": 0.32}, "hirshfeld_spins": {"Mo184": 1.57}, "hyperfine_couplings_MHz": [{"atom": "Mo184", "isotope": "Mo-95", "isotropic": 87.0, "principal_values": [66.1, 93.1, 101.9]}, {"atom": "O174", "isotope": "O-17", "isotropic": 2.1, "principal_values": [-4.1, 1.7, 8.7]}, {"atom": "O139", "isotope": "O-17", "isotropic": -3.0, "principal_values": [-8.3, -4.8, 4.2]}, {"atom": "O157", "isotope": "O-17", "isotropic": -1.6, "principal_values": [-8.0, -1.3, 4.6]}], "localised_orbitals": [{"eV": 0.14, "spin": "up", "filling": 1.0, "share_on_the_near_atoms": 0.98, "largest_shares": {"Mo184": 0.6, "O150": 0.1}}, {"eV": 0.43, "spin": "up", "filling": 1.0, "share_on_the_near_atoms": 0.98, "largest_shares": {"Mo184": 0.6, "O174": 0.1, "O150": 0.1}}], "included_correction_for_periodic_images_eV": 0.0, "near_atoms_angstrom": {"Mo184": [0.0, 0.0, 0.0], "O174": [0.93, -0.31, -1.59], "O157": [-1.84, 0.23, -0.35], "O139": [0.37, -1.12, 1.51], "O150": [0.97, 1.67, 0.26], "O131": [-0.54, -2.26, -0.49], "Si58": [0.19, -2.64, 0.95], "Si85": [-2.92, 1.42, -0.24], "Si81": [2.32, 2.4, -0.15], "Si61": [2.11, -0.86, -2.48], "O110": [-2.11, 2.74, 0.26], "Si62": [-1.68, -2.65, -1.6], "O92": [-1.58, -1.6, -2.81], "O162": [1.66, -3.27, 0.72], "O164": [3.57, 1.36, -0.36], "O107": [3.48, -0.94, -1.64], "O105": [-0.88, -3.55, 1.74]}}, "change of HSE06's formation energy in a cell of twice the area, eV": 0.02, "higher_forms_without_the_electronic_search": {"r²SCAN": [{"eV_higher": 0.66, "net_spin_moment_mu_B": 0, "new_bonds_angstrom": {"O131–Mo184": 2.52, "O139–Mo184": 1.89, "O150–Mo184": 1.9, "O157–Mo184": 1.93, "O174–Mo184": 1.88}}, {"eV_higher": 0.83, "net_spin_moment_mu_B": 0, "new_bonds_angstrom": {"O131–Mo184": 2.32, "O139–Mo184": 1.95, "O150–Mo184": 1.9, "O157–Mo184": 1.88, "O174–Mo184": 1.89}}, {"eV_higher": 2.57, "net_spin_moment_mu_B": 0, "new_bonds_angstrom": {"Si85–O140": 1.85, "O110–Mo184": 1.94, "O139–Mo184": 1.93, "O150–Mo184": 1.96, "O157–Mo184": 2.0, "O174–Mo184": 1.91}, "broken_bonds_angstrom": {"Si85–O110": 3.7}}]}}], "to_add_to_HSE06's_formation_energies_eV": {"with Mo from monolayer MoS₂ that is in equilibrium with the element S": 2.9, "with Si from amorphous SiO₂ that is in equilibrium with the element O": -8.59}, "charges_tried_and_not_held": {"HSE06": {"+3": "a hole lay in the stack's own filled states, wholly or in part", "+2": "a hole lay in the stack's own filled states, wholly or in part", "−1": "an electron lay in the stack's own empty states, wholly or in part"}, "r²SCAN": {"+2": "a hole lay in the stack's own filled states, wholly or in part", "−1": "an electron lay in the stack's own empty states, wholly or in part", "−2": "an electron lay in the stack's own empty states, wholly or in part"}}, "agreement_of_the_functionals": {"formation_energies_of_one_sign": "2 of 2"}, "run_times": ["r²SCAN relaxation in our DFT code (183 atoms): 63 s on 16 vCPUs (AMD EPYC).", "search of the defect's forms with the learned potential PET-MAD, 2 runs (183 atoms): 143 to 194 s each on 16 vCPUs (Intel Xeon).", "r²SCAN single point with a search for lower states in our DFT code (183 atoms): 199 s on 16 vCPUs (AMD EPYC).", "r²SCAN rough single points on the proposed forms in our DFT code, 3 runs (183 atoms): 52 to 109 s each on 16 vCPUs (AMD EPYC 9755).", "r²SCAN relaxation in our DFT code, 19 runs (183 atoms): 14 to 35 s each on one H100.", "relaxations with a learned potential, and not DFT, 4 runs (183 atoms): 7 to 12 s each on one shared H100.", "r²SCAN single point with a search for lower states in our DFT code, 2 runs (183 atoms): 15 to 16 s each on one H100.", "HSE06 relaxation in our DFT code (183 atoms): 453 s on 16 vCPUs (AMD EPYC).", "HSE06 single point with a search for lower states in our DFT code (183 atoms): 909 s on 16 vCPUs (AMD EPYC).", "HSE06 relaxation in our DFT code, 7 runs (183 to 366 atoms): 23 to 79 s each on one H100.", "HSE06 single point with a search for lower states in our DFT code, 5 runs (183 atoms): 45 to 102 s each on one H100.", "HISS single point with a search for lower states in our DFT code, 2 runs (183 atoms): 61 to 74 s each on one H100.", "HISS single point with a search for lower states in our DFT code (183 atoms): 1,029 s on 16 vCPUs (AMD EPYC).", "TASK single point with a search for lower states in our DFT code, 2 runs (183 atoms): 15 to 16 s each on one H100.", "TASK single point with a search for lower states in our DFT code (183 atoms): 193 s on 16 vCPUs (AMD EPYC).", "HSE06 relaxation in our DFT code (366 atoms): 61 s on one H200."]}